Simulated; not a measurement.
{"formula": "LaNiRhSnSb", "space_group": "P4/nmm", "property": "plasma frequency and Fermi velocity", "method": {"name": "r²SCAN", "program": "The DFT code and BoltzTraP2 26.3.1", "known_error": "In our tests on 28 metals, its plasma frequencies missed the measured ones by 13% in the median and were mostly too high, most of all in the magnets Fe and FeSn, at 1.7 and 2.6 times the measured."}, "notes": ["BoltzTraP2 interpolated the bands from 1617 irreducible k-points. The sums over the Fermi surface are at 300 K, without spin–orbit coupling. The plasma frequency is Drude's, unscreened. All electrons are taken to have one mean free path λ, which isn't calculated. Correlations that make electrons heavier are left out."], "values": {"plasma_frequency_eV": 3.45, "rms_fermi_velocity_1e5_m_per_s": 3.69, "resistivity_times_mean_free_path_1e-16_ohm_m2": 16.7, "lowest_plasma_frequency_eV": 3.03, "highest_plasma_frequency_eV": 3.64, "resistivity_times_mean_free_path_along_best_axis_1e-16_ohm_m2": 15.2, "resistivity_times_mean_free_path_along_worst_axis_1e-16_ohm_m2": 21.1}, "structure": {"origin_choice": 2, "cell": {"a": 4.537, "c": 10.186}, "sites": [["La", "2c", 0.25, 0.25, 0.2474], ["Ni", "2c", 0.25, 0.25, 0.6131], ["Rh", "2a", 0.75, 0.25, 0], ["Sn", "2c", 0.25, 0.25, 0.8634], ["Sb", "2b", 0.75, 0.25, 0.5]], "relaxed_in": "r²SCAN", "starting_structure": "a calculated one from the Open Quantum Materials Database"}, "ground_state": {"method": "r²SCAN", "program": "dft", "energy_above_hull_meV_per_atom": 67, "magnetic_order": "none"}, "notes_on_the_results": {"notes": ["The plasma frequency is 3.64 eV in the ab plane and 3.03 along c, with a root mean square of 3.45. On their own k-mesh, these sums have 0.70 states per eV and atom at the Fermi level.", "The resistivity times λ is 15.2 × 10⁻¹⁶ Ω m² in the ab plane and 21.1 along c, with a harmonic mean of 16.7."]}, "run_times": {"this_property": ["r²SCAN single point with band energies (10 atoms, 216 k-points, bands at 50 k-points): 35 s on 4 vCPUs (Intel Xeon).", "r²SCAN single point with band energies, 9 runs (10 atoms, 216 k-points): from 8 s (bands at 105 k-points) to 39 s (bands at 320 k-points) on 16 vCPUs, summing to 3.3 min.", "BoltzTraP2, band interpolation and Boltzmann transport, 5 runs (10 atoms, 7 bands): from 2 s (50 irreducible k-points) to 19 s (1,617 irreducible k-points) on 4 vCPUs (Intel Xeon), summing to 33 s.", "Together these used 58 vCPU-minutes."]}}